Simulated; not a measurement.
{"property": "adsorption energy beyond DFT", "adsorbate": "ZrCl4", "adsorbate_name": "zirconium tetrachloride", "adsorbate_formula": "Cl4Zr", "surface": "α-quartz SiO₂(0001) with 9.7 geminal silanols per nm²", "series": ["Adsorption of compounds of Zr on α-quartz SiO₂(0001) with 9.7 geminal silanols per nm², changing the ligands", "Adsorption of the compounds MCl4 on α-quartz SiO₂(0001) with 9.7 geminal silanols per nm², changing the central atom M", "Adsorption of ZrCl4 on hydroxylated SiO₂, changing its form and face", "Adsorption of ZrCl4 on α-quartz SiO₂(0001), changing how the surface is ended"], "definition": "The energy of the slab with one adsorbate, less those of the relaxed clean slab and the free adsorbate, so that a negative one means binding. It has no zero-point, thermal or spin–orbit term.", "slab": "The slab was cut from the bulk crystal, with five planes of Si. Its lowest layers are held at the bulk's places, and their cut bonds are capped with OH. Its top was annealed with the learned potential PET-MAD-S 1.6, and r²SCAN+rVV10 then chose among several forms. Its cell has 35 Si, 84 O and 28 H, and one adsorbate on one side, which is 0.70 per nm².", "structures": "A value beyond DFT is from single points on r²SCAN+rVV10's lattice and structures, and not at its own minimum. The structure with the adsorbate is the lowest found in which it stays whole, from poses that learned potentials proposed. Its Zr is bonded to 2 O of the surface. It accepts 1 hydrogen bond.", "methods": {"RPA": "Exact exchange and the RPA's correlation on PBEsol's orbitals, with PAW, cutoffs of 570 eV for the orbitals and 200 eV for the response, and the DFT code's own corrections for that cutoff and for the mesh. It takes the whole slab, without spin, in a cell 24 Å high, with the Γ point, and the free adsorbate in a box. rSE adds renormalised single excitations.", "CCSD(T)-corrected": "The slab's value in RPA+rSE, plus CCSD(T)'s less RPA+rSE's on the slab's atoms that lie round the adsorbate, which are cut alike from the clean slab. With H on their 9 cut bonds they make a cluster of 4 separate pieces, H4O3Si and 3 × H4O2Si. CCSD(T) is MP2, extrapolated from triple- and quadruple-zeta sets with half of the counterpoise correction, plus its difference from MP2 in the smaller set, with frozen cores, frozen natural orbitals and a tolerance of 1 meV. The sets are correlation-consistent, with diffuse functions on Cl and O, and core–valence ones on Zr, with a pseudopotential past Ni. The cluster's RPA is extrapolated like its MP2, and its functionals take the larger set.", "the functionals": "Plane-wave PAW DFT, with a dipole correction and Gaussian smearing of 0.01 eV, extrapolated to none. r²SCAN+rVV10 relaxed the slabs at a cutoff of 570 eV with the Γ point. rev-vdW-DF2, RPBE-D3, HSE06-D3 and ωB97M-V are self-consistent single points on those structures, at 510 eV (570 for ωB97M-V). D3 is the dftd3 library's, with zero damping for RPBE and Becke–Johnson damping for HSE06. The free adsorbate is in a box, at Γ. The DFT code's cutoffs are the middle of a smooth edge, and its single points have its search for lower electronic states. The slab's runs have no spin, and that with the adsorbate was tested for a magnetic state."}, "known_errors": {"beyond DFT": "This sort of face and adsorbate is unchecked against measurements. Against 14 measured energies of small molecules on hydroxylated silica, CCSD(T)-corrected erred by 0.43 eV (79%) on average, nearly all by binding too strongly, which missed our marks; r²SCAN+rVV10 erred by 0.51 eV (95%) in the same cases. All but one set a powder against the best site of one patch of glass, which is a hollow or a strained Si. In tests of convergence alone, a finer mesh or a higher response cutoff moved the RPA by 0.01 eV (1%) on average. A larger cluster moved the corrected value by 0.01 eV (1%). It also keeps the difference between RPA+rSE in plane waves and in Gaussians, which was 0.02 eV (2%) on average and 0.09 eV at most.", "the functionals": "Against 14 measured energies of small molecules on hydroxylated silica, r²SCAN+rVV10 failed our check. It missed them by 0.51 eV on average (95% of their mean), mostly binding too strongly, and changes between like cases by 0.30 eV (326%). The other methods' errors in the energies were 83% in rev-vdW-DF2, 78% in RPBE-D3, 101% in HSE06-D3 and 93% in ωB97M-V. All but one of those cases set a powder against the best site of a small patch of glass, which has deep hollows and strained Si. They leave out additions across a Si–O bond, by a rule made after the first results. On quartz, the one crystal, r²SCAN+rVV10's error was 5%. None of those adsorbates had Cl or Zr. In 76 adsorptions of molecules on silicon and, less often, its oxide and nitride, mostly weak ones, the mean differences from our values corrected to CCSD(T) were 8% (0.05 eV) for r²SCAN+rVV10, 10% for rev-vdW-DF2, 12% for ωB97M-V, 15% for RPBE-D3 and 17% for HSE06-D3. In 70 random cases, two searches that were at least as thorough as this one differed by over 0.05 eV in five (by up to 1.2 eV, or about 50%), and in a sixth only one of them found a minimum with the molecule whole. So a lower structure is missed in a few per cent or more. In 25 cases, 1.3 to 2 times the area moved the energy by 0.02 eV on average (1%), and 0.19 at most. In 27 cases on nine crystalline faces, a slab half as thick again moved it by 0.01 eV on average (1%) and 0.08 at most, but on rutile TiO₂(110) the thickness moved it by up to 0.3 eV (12%)."}, "adsorption_energy_eV": {"CCSD(T)-corrected": -1.12, "RPA+rSE": -1.2, "RPA": -0.95, "r²SCAN+rVV10": -1.18, "rev-vdW-DF2": -0.83, "RPBE-D3": -0.7, "HSE06-D3": -1.14, "ωB97M-V": -1.31}, "agreement": "All the methods agree on the sign.", "by_how_much_each_binds_more_than_that_CCSD(T)_value_percent": {"RPA+rSE": 7, "RPA": -15, "r²SCAN+rVV10": 5, "rev-vdW-DF2": -26, "RPBE-D3": -38, "HSE06-D3": 2, "ωB97M-V": 17}, "parts_of_RPA+rSE_eV": {"without_correlation": 0.19, "RPA_correlation": -1.14, "single_excitations": -0.25}, "the_cluster": {"adsorption_energy_on_it_alone_eV": {"r²SCAN+rVV10": -1.08, "ωB97M-V": -1.16, "Hartree–Fock": -0.24, "MP2": -1.1, "RPA": -0.88, "RPA+rSE": -1.14, "CCSD(T)": -1.06}, "the_slab's_CCSD(T)_value_with_r²SCAN+rVV10_in_place_of_RPA+rSE_eV": -1.15, "whole_counterpoise_correction_of_extrapolated_MP2_eV": 0.039, "largest_T1_diagnostic": 0.017, "structure": {"about": "In Å, with z along the outward normal. The cluster's last 9 H are its caps.", "adsorbate": ["Zr 0.00 0.00 0.00", "Cl 0.79 1.93 1.11", "Cl -2.25 0.74 -0.36", "Cl 2.28 -0.84 -0.35", "Cl -0.51 -1.51 1.71"], "cluster": ["O -2.79 0.16 -3.40", "O 1.75 -1.38 -3.37", "Si -4.03 -0.72 -2.87", "Si 0.55 -2.31 -2.83", "Si -0.34 2.53 -2.81", "Si 4.28 0.87 -2.84", "O -4.98 0.15 -1.87", "O -0.41 -1.51 -1.73", "O -1.23 3.45 -1.81", "O 3.37 1.72 -1.75", "H -5.93 -0.05 -1.90", "H -1.38 -1.62 -1.89", "H -2.14 3.16 -1.65", "H 3.27 1.29 -0.89", "O 1.30 -3.57 -2.19", "O 0.40 1.27 -2.02", "O 5.05 -0.38 -2.17", "H 0.89 -4.43 -1.95", "H 1.38 1.37 -2.08", "H 4.64 -1.24 -1.93", "H -2.51 0.69 -4.15", "H 2.04 -0.87 -4.13", "H -4.86 -1.03 -4.06", "H -3.33 -1.88 -2.25", "H -0.35 -2.57 -3.98", "H -1.18 2.13 -3.97", "H 0.82 3.31 -3.31", "H 3.38 0.59 -3.98", "H 5.39 1.73 -3.33"]}}, "run_times": ["r²SCAN+rVV10 and ωB97M-V on capped clusters or the free adsorbate, in a quadruple-zeta basis, in the DFT code (34 atoms): 8 s on one H200.", "r²SCAN+rVV10 and ωB97M-V on capped clusters or the free adsorbate, in a quadruple-zeta basis, in the DFT code (5 atoms): 5 s on 16 vCPUs (AMD EPYC).", "MP2 on capped clusters or the adsorbate, in triple- and quadruple-zeta bases, in the DFT code (34 atoms): 83 s on one H200.", "MP2 on capped clusters or the adsorbate, in triple- and quadruple-zeta bases, in the DFT code (5 atoms): 9 s on 16 vCPUs (AMD EPYC).", "the RPA on PBEsol's orbitals, for capped clusters or the adsorbate, in triple- and quadruple-zeta bases, in the DFT code (34 atoms): 83 s on one H200.", "the RPA on PBEsol's orbitals, for capped clusters or the adsorbate, in triple- and quadruple-zeta bases, in the DFT code (5 atoms): 9 s on 16 vCPUs (AMD EPYC).", "CCSD(T) on capped clusters or the free adsorbate, in a triple-zeta basis, in the DFT code (34 atoms): 29 s on one H200.", "CCSD(T) on capped clusters or the free adsorbate, in a triple-zeta basis, in the DFT code (5 atoms): 12 s on 16 vCPUs (AMD EPYC).", "the RPA on PBEsol's orbitals, in the DFT code (152 atoms): 81 s on one H200.", "the RPA on PBEsol's orbitals, in the DFT code (147 atoms): 77 s on one H100.", "the RPA on PBEsol's orbitals, for the free adsorbate, in the DFT code (5 atoms): 24 s on one H200."]}